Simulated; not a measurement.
{"formula": "C4H4Al2Br6N2", "space_group": "P2_1/c", "property": "spin–orbit splittings at the band edges", "method": {"name": "r²SCAN with spin–orbit coupling", "program": "dft", "known_error": "In our tests on 11 semiconductors with no atom heavier than tellurium, r²SCAN's split-off energies were typically 5% under the measured ones (in Carrier and Wei, arXiv:cond-mat/0403409), while its gaps are usually too narrow, and its spin splittings have had only one test against measurement (Sakano et al., arXiv:1205.3005)."}, "notes": ["The bands, and so the gap, were made self-consistent with spin–orbit coupling, with no atom moved.", "The crystal has an inversion, which with time reversal keeps every level twofold, so no band's spins are split.", "Coordinates of k are in the reciprocal axes of the conventional cell.", "The remaining notes are on the crystal's structure and ground state.", "In a crystal of molecules, the gap in r²SCAN+rVV10 was typically 35 to 45% narrower than by G₀W₀ in our tests."], "values": {"r²SCAN_gap_without_the_coupling_eV": 2.15, "r²SCAN_gap_with_the_coupling_eV": 2.06, "valence_top_at": "Γ", "conduction_bottom_at": "near k = (0.08, 0, −0.33)", "valence_spin_splitting_meV": 0, "valence_spin_splitting_coefficient_α_eV_Å": 0, "conduction_spin_splitting_meV": 0, "conduction_spin_splitting_coefficient_α_eV_Å": 0}, "structure": {"cell": {"a": 7.053, "b": 15.518, "c": 7.467, "beta": 117.78}, "sites": [["Al", "4e", 0.2403, 0.1249, 0.2962], ["C", "4e", 0.0684, 0.0797, 0.5714], ["C", "4e", 0.0379, 0.5297, 0.8506], ["N", "4e", 0.1052, 0.0498, 0.422], ["H", "4e", 0.1245, 0.144, 0.6285], ["H", "4e", 0.0706, 0.5538, 0.7315], ["Br", "4e", 0.0588, 0.6848, 0.4584], ["Br", "4e", 0.4081, 0.0311, 0.1809], ["Br", "4e", 0.4607, 0.2135, 0.5473]], "relaxed_in": "r²SCAN+rVV10", "starting_structure": "a measured one from the Crystallography Open Database"}, "ground_state": {"method": "r²SCAN+rVV10", "program": "dft", "energy_above_hull_meV_per_atom": 149, "magnetic_order": "none"}, "notes_on_the_results": {"notes": ["Without the coupling, neither edge is a threefold level that lies clear of the other bands, so no split-off energy is given."]}, "run_times": {"this_property": ["r²SCAN single point (36 atoms, 18 k-points): 23 s on 4 vCPUs (Intel Xeon).", "r²SCAN single point (36 atoms, 60 k-points): 10 s on 16 vCPUs (Intel Xeon).", "r²SCAN single point with band energies, 2 runs (36 atoms, 18 k-points): 16 s (bands at 58 k-points) and 18 s (bands at 25 k-points) on 16 vCPUs (Intel Xeon).", "r²SCAN+SOC single point with band energies (36 atoms, 18 k-points, with a search for the band edges over many further k-points): 37 s on 16 vCPUs (Intel Xeon).", "Together these used 23 vCPU-minutes."]}}